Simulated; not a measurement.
{"formula": "Ga4SnS7", "space_group": "Pc", "property": "point defect", "of": {"defect": "interstitial H"}, "method": {"name": "HSE06 supercell at one k-point, with the atoms held where r²SCAN left them after a search in PBEsol, and corrected for its size", "program": "VASP 6.6.1, with our DFT code for the band gap and the permittivities, and pydefect 0.10.1 for the correction", "known_error": "Hydrogen's levels were 0.09 eV from measured ones on average in eight semiconductors, though in wide gaps it came out deep where a shallow state is also seen."}, "notes": ["Charges from +1 to −1 were calculated, in a supercell of 48 atoms whose images lie 9.7 Å apart. There, at one mean-value k-point, away from Γ, VASP relaxed twelve defect structures with PBEsol, and then, with r²SCAN, the best at each charge that the defect held. A relaxation stops, often at its first step in the second functional, once it is predicted to gain under 4 meV more in the first or 8 meV in the second, and that gain is counted. One that runs out of steps may have up to 50 meV left. The size correction (after Kumagai and Oba) uses a static permittivity of 8 to 21 by axis.", "VASP then ran HSE06 on four of the defect's structures and on the perfect cell, with the atoms held. Those are the states that were stable in r²SCAN or might become so, and the hybrid hasn't tested any other charge. The valence-band top is the perfect cell's highest level, moved by r²SCAN's step from its k-point to the true top, and the gap of 3.2 eV is HSE06's by our DFT code. These values leave out spin–orbit coupling, which hardly changes the ground state's gap.", "Only its likeliest places were calculated, so a lower one may have been missed. Only the nearest neighbours are listed, so longer bonds may be left out.", "The remaining notes are on the crystal's structure and ground state.", "The gap in r²SCAN is typically 20 to 30% too narrow, by our tests."], "caution": "Some of these results are doubtful; see the notes after them.", "structure": {"cell": {"a": 7.31, "b": 6.42, "c": 12.515, "beta": 106.36}, "sites": [["Ga", "2a", 0, 0.0605, 0], ["Ga", "2a", 0.2491, 0.4251, 0.508], ["Ga", "2a", 0.3703, 0.2469, 0.2424], ["Ga", "2a", 0.5044, 0.0726, 0.0022], ["Sn", "2a", 0.8489, 0.3677, 0.1984], ["S", "2a", 0.0916, 0.0642, 0.1915], ["S", "2a", 0.2163, 0.2435, 0.9294], ["S", "2a", 0.3629, 0.4198, 0.6924], ["S", "2a", 0.4771, 0.2628, 0.4367], ["S", "2a", 0.6029, 0.0608, 0.1935], ["S", "2a", 0.7325, 0.2586, 0.9565], ["S", "2a", 0.9626, 0.2702, 0.4358]], "relaxed_in": "r²SCAN", "starting_structure": "a measured one from the Crystallography Open Database"}, "values": {"host_band_gap_eV": 3.24, "stable_charges": [1, -1], "transition_levels": [{"charges": "+1/-1", "above_valence_band_eV": 2.09, "below_conduction_band_eV": 1.15}]}, "ground_state": {"method": "r²SCAN", "program": "our DFT code", "energy_above_hull_meV_per_atom": 0, "magnetic_order": "none"}, "notes_on_the_results": {"notes": ["As the Fermi level rises through the gap, the defect's charge goes from +1 to −1. (+1/−1) lies 2.09 eV above the valence-band top and 1.15 eV below the conduction-band bottom. It takes more than one electron at once (negative U), and there the charge 0 lies 0.66 eV higher.", "Counting from the valence-band top, the study from r²SCAN's energies, in the same gap, has (+1/−1) at 1.98 eV.", "At a charge of +1, it has 1 S at 1.35 Å. At a charge of −1, it has 1 Ga at 1.65 Å and 1 Sn at 2.00 Å.", "HSE06 often makes so wide a gap too narrow, by a few tenths of an eV or, in the widest, by over 2 eV, so levels may lie further from one edge or both than is given, and one just inside the true gap may be missed."]}, "run_times": {"this_property": ["Our DFT code, r²SCAN single point (24 atoms, 24 k-points): 23 s on 4 vCPUs (AMD EPYC).", "Our DFT code, HSE06 single point with band energies (24 atoms, 24 k-points, bands at 2 k-points): 3.1 min on 32 vCPUs (AMD EPYC).", "Our DFT code, r²SCAN single point with band energies (24 atoms, 36 k-points, bands at 4 k-points): 13 s on 16 vCPUs (AMD EPYC).", "Our DFT code, r²SCAN DFPT Γ-point phonons, permittivity and Born charges with their ground state (24 atoms, 36 k-points, further k-points of its own for the field's response): 2.8 min on 16 vCPUs (AMD EPYC).", "pydefect, finite-size charge corrections, 22 runs: 2 to 4 s each on 4 vCPUs, summing to 61 s.", "Its runs, timed or not, include those on the perfect crystal, and the semilocal search for the defect's structures."]}}